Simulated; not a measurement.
{"formula": "C18H17IO3", "space_group": "P2_1", "property": "band gap", "method": {"name": "HSE06, without phonons or spin–orbit coupling, but for the values that name the coupling", "program": "dft", "known_error": ""}, "notes": ["HSE06's band edges were sought on its k-mesh, at points where the ground state's bands lie at or near their edges, and where its own levels pointed to a narrower gap. So a place that symmetry doesn't fix is usually taken from those bands, and is only rough.", "The change that spin–orbit coupling makes to the gap is from HSE06 made self-consistent with it.", "Coordinates of k are in the reciprocal axes of the conventional cell."], "values": {"band_gap_eV": 2.73, "gap_type": "indirect, but nearly direct", "valence_top_at": "Γ", "conduction_bottom_at": "zone-boundary point k = (0.5, 0, −0.5)", "least_direct_gap_eV": 2.76, "least_direct_gap_at": "near k = (0.33, 0, −0.12)", "band_gap_with_spin_orbit_eV": 2.72, "least_direct_gap_with_spin_orbit_eV": 2.75}, "structure": {"cell": {"a": 9.571, "b": 6.902, "c": 11.591, "beta": 92.21}, "sites": [["C", "2a", 0.0096, 0.005, 0.1281], ["C", "2a", 0.0172, 0.3462, 0.8011], ["C", "2a", 0.0349, 0.5048, 0.2655], ["C", "2a", 0.0625, 0.6761, 0.1905], ["C", "2a", 0.0596, 0.2351, 0.5338], ["C", "2a", 0.1157, 0.9983, 0.0506], ["C", "2a", 0.1149, 0, 0.6945], ["C", "2a", 0.1285, 0.3661, 0.7166], ["C", "2a", 0.1582, 0.1929, 0.6392], ["C", "2a", 0.1695, 0.6721, 0.1122], ["C", "2a", 0.1966, 0.831, 0.0432], ["C", "2a", 0.3105, 0.186, 0.6057], ["C", "2a", 0.3423, 0.1736, 0.4886], ["C", "2a", 0.4098, 0.6594, 0.4672], ["C", "2a", 0.4049, 0.1671, 0.2537], ["C", "2a", 0.4249, 0.1863, 0.6839], ["C", "2a", 0.4379, 0.6727, 0.3511], ["C", "2a", 0.4778, 0.1631, 0.4514], ["H", "2a", 0.0476, 0.7574, 0.4405], ["H", "2a", 0.0587, 0.3715, 0.2192], ["H", "2a", 0.0561, 0.6317, 0.8649], ["H", "2a", 0.0579, 0.1139, 0.4733], ["H", "2a", 0.1093, 0.5099, 0.34], ["H", "2a", 0.0942, 0.3651, 0.4902], ["H", "2a", 0.128, 0.8845, 0.6317], ["H", "2a", 0.135, 0.1214, -0.0047], ["H", "2a", 0.1859, 0.9663, 0.768], ["H", "2a", 0.2311, 0.541, 0.1039], ["H", "2a", 0.2799, 0.8241, 0.9825], ["H", "2a", 0.2578, 0.1752, 0.4243], ["H", "2a", 0.2702, 0.6053, 0.5798], ["H", "2a", 0.3352, 0.0418, 0.2589], ["H", "2a", 0.3445, 0.301, 0.2619], ["H", "2a", 0.3506, 0.6742, 0.2889], ["H", "2a", 0.4556, 0.1652, 0.1713], ["O", "2a", 0.1833, 0.5241, 0.7013], ["O", "2a", 0.2763, 0.6473, 0.4988], ["O", "2a", 0.4857, 0.6582, 0.6604], ["I", "2a", 0.406, 0.2123, 0.8647]], "relaxed_in": "r²SCAN+rVV10", "starting_structure": "a measured one from the Crystallography Open Database"}, "ground_state": {"method": "r²SCAN+rVV10", "program": "dft", "energy_above_hull_meV_per_atom": 193, "band_gap_eV": 1.92, "band_gap_with_spin_orbit_eV": 1.91, "magnetic_order": "none"}, "run_times": {"this_property": ["HSE06 single point with band energies, 2 runs (78 atoms): 37 s (8 k-points, bands at 2 k-points) and 82 s (18 k-points, bands at 7 k-points) on 32 vCPUs (Intel Xeon).", "HSE06+SOC single point with band energies (78 atoms, 8 k-points, bands at 2 k-points): 6.9 min on 32 vCPUs (Intel Xeon).", "Together these used 4.8 vCPU-hours."]}}